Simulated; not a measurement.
{"formula": "ZrS2", "space_group": "P-3m1", "property": "the optical frequencies, with the atoms that move in each", "method": {"name": "lattice dynamics at Γ, starting from the crystal as relaxed in revPBE+D3", "program": "our DFT code", "run_in": "revPBE+D3", "as_run": ["Our DFT code calculated the vibrations at Γ by perturbation theory in revPBE+D3, for the relaxed crystal."], "in_general": "The harmonic frequencies at the zone centre of the primitive cell are calculated in the ground state's own method and magnetic order, for a metal or an insulator. They leave out the longitudinal shift, anharmonicity and the rest of the zone, so they can't show that a crystal is stable. Against 15 or more crystals' measurements, r²SCAN's and HSE06's highest frequency was typically 2 or 3% off, more if soft. Our DFT code gives the force constants, or VASP the forces on displaced atoms, from which our own scripts take them. The scripts impose the crystal's symmetry and the acoustic sum rule, and find the modes."}, "notes": ["Our DFT code calculated the vibrations at Γ by perturbation theory in revPBE+D3, for the relaxed crystal."], "structure": {"cell": {"a": 3.611, "c": 5.572}, "sites": [["Zr", "1a", 0, 0, 0], ["S", "2d", "1/3", "2/3", 0.2634]], "relaxed_in": "revPBE+D3", "starting_structure": "a calculated one from the Materials Project"}, "values": {"lowest_optical_vibration_at_Γ_in_cm⁻¹": 163, "highest_vibration_at_Γ_without_the_longitudinal_shift_in_cm⁻¹": 333}, "notes_on_the_results": {"notes": ["Optical vibrations at Γ in cm⁻¹, each with the element that has the largest share of its kinetic energy: 163 (×2, 59% S), 254 (×2, 100% S), 330 (59% S), 333 (100% S). In a polar crystal these are the transverse frequencies.", "Each element's frequency in cm⁻¹, if one of its atoms moved in every primitive cell, all in step, with the other atoms held, as a root mean square over sites and directions: Zr 149 and S 236. That leaves out the forces between an atom and its own copies, the nearest 3.6 Å away, so an atom that moved alone could be far faster. The root mean square of all the frequencies at Γ, with the three acoustic ones as zero, is 211 cm⁻¹."]}, "run_times": {"this_calculation": ["Our DFT code, revPBE+D3 DFPT Γ-point phonons with their ground state (3 atoms, 450 k-points): 6 s on 4 vCPUs (AMD EPYC)."]}}